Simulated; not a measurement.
{"formula": "BaZn3Sn4O12", "space_group": "Im-3", "property": "orbital make-up of the electronic states", "method": {"name": "r²SCAN, with Löwdin's projections of the states", "program": "our DFT code", "known_error": "In our tests on 61 crystals, our DFT code and VASP agreed within 0.05 eV on a centre and 1 point on a share nine times in ten, but another choice of orbitals often changes a share by 10 to 60% of itself, and typically moves a centre by 0.1 eV, or by 0.3 for an early metal's d and 0.7 for a metal's p."}, "notes": ["Our DFT code projects the states on free atoms' orbitals, made orthogonal by Löwdin's method, and our own script averages over energy, so counts and shares are approximate.", "A shell's centre is the mean energy of the middle 80% of its filled states, over all its element's atoms, and its marks are the means around their 10% and 90% points. Its count includes its share of the bonds, so a formally empty shell has one too.", "What a shell has below the lowest energy that is counted, as in the 2s bands of N, O and F, is left out, so its count can be short.", "In our tests against measurement (in arXiv:1505.05245 and arXiv:2007.11150), r²SCAN put the d states of Zn and Cd 1.6 to 3.2 eV too high.", "Energies are from the valence-band top, and states are counted down to −12 eV, or −17 for Ba 5p, Zn 3d and Sn 5s. A shell may have gaps between its marks, so its centre is a mean and needn't be a level. Weight in a distant band can pull a mark far out, and the centre too.", "The shares of the highest filled and the lowest empty state are means over any states that are degenerate with them. Those within 0.3 eV can differ, since a flatter band nearby can outweigh that state.", "The empty d shell of Ba is projected on for the shares, and not for the counts.", "The d shell of Ba is wide enough to take in part of the neighbours' states, so its weight in the filled states can be too high.", "These states are calculated without spin–orbit coupling, which would split Ba 5p and Sn 5p.", "The remaining notes are on the crystal's structure and ground state.", "The gap of an oxide of Zn, Cd, In or tetravalent Sn in r²SCAN is often half the real one."], "caution": "Some of these results are doubtful; see the notes after them.", "structure": {"cell": {"a": 7.794}, "sites": [["Ba", "2a", 0, 0, 0], ["Zn", "6b", 0, 0.5, 0.5], ["Sn", "8c", 0.25, 0.25, 0.25], ["O", "24g", 0, 0.1814, 0.3104]], "relaxed_in": "r²SCAN", "starting_structure": "a calculated one from the Alexandria database"}, "values": {"filled_shells": {"Ba 5p": {"electrons_per_atom": 5.9, "centre_eV": -10.07, "lower_mark_eV": -10.1, "upper_mark_eV": -7.5}, "Zn 3d": {"electrons_per_atom": 9.9, "centre_eV": -4.47, "lower_mark_eV": -5.1, "upper_mark_eV": -2.7}, "Sn 5s": {"electrons_per_atom": 0.6, "centre_eV": -6.65, "lower_mark_eV": -7.8, "upper_mark_eV": -4.0}, "Sn 5p": {"electrons_per_atom": 0.9, "centre_eV": -4.01, "lower_mark_eV": -6.1, "upper_mark_eV": -1.9}, "O 2p": {"electrons_per_atom": 5.2, "centre_eV": -2.28, "lower_mark_eV": -5.5, "upper_mark_eV": -0.5}}, "shares_within_0.3_eV_of_the_valence_band_top_percent": {"O 2p": 79, "Zn 3d": 16, "Sn 5p": 1, "the rest": 3}, "shares_within_0.3_eV_of_the_conduction_band_bottom_percent": {"Sn 5s": 35, "O 2p": 11, "the rest": 53}, "shares_of_the_highest_filled_state_percent": {"O 2p": 80, "Zn 3d": 17, "the rest": 2}, "shares_of_the_lowest_empty_state_percent": {"Sn 5s": 36, "O 2p": 6, "the rest": 58}}, "ground_state": {"method": "r²SCAN", "program": "our DFT code", "energy_above_hull_meV_per_atom": 79, "magnetic_order": "none"}, "notes_on_the_results": {"notes": ["The highest energy at which Ba 5p holds most of the states is −10.04 eV, and the next band begins 1.80 eV above that.", "The rest of the states lies in shells that aren't named, such as most elements' outer s, or in no orbital, as between the atoms. At the conduction-band bottom it is so large that the named shells are a poor description. Most metals' empty p shells aren't projected on, so their neighbours' counts and shares take in part of that weight."]}, "run_times": {"this_property": ["Our DFT code, r²SCAN single point with density of states, 2 runs (20 atoms, 5×5×5 k-mesh, 10×10×10 k-mesh for the density of states): 13 to 14 s each on 16 vCPUs (AMD EPYC).", "Of these, the runs added for the analysis of the shells (methods run: r²SCAN) used 3.5 vCPU-minutes.", "Of these, the runs added for the analysis of the band edges (methods run: r²SCAN) used 3.7 vCPU-minutes.", "A calculation may also rest on runs that weren't added for it."]}}